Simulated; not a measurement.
{"formula": "Ba4CaMg5", "space_group": "P4/mmm", "property": "Bader charges", "method": {"name": "r²SCAN, with Bader's analysis of the density", "program": "our DFT code", "known_error": "In our tests on over 100 crystals, our DFT code's and VASP's mean charges of an element differed by 0.01 e in the median, and by about 0.3 e at most, in perchlorates, where our DFT code's match a calculation with all the electrons."}, "notes": ["Sites are numbered by element in the order of the structure's list, and are given only where an element's atoms differ by 0.05 e or more.", "A Bader charge is not an oxidation state: in a salt it's usually smaller, and in an alloy it also counts how the atoms share the space.", "Our own script averages the atoms' charges, and gives any maximum of the density on a bond between two like atoms of a non-metal or metalloid to those atoms.", "Electrons between the atoms, as in an electride, count as an atom's unless the density has a maximum there."], "values": {"mean_charges_e": {"Ba": 0.9, "Ca": 1.19, "Mg": -0.95}, "charges_of_unlike_sites_e": {"Mg1": -0.9, "Mg2": -1.04, "Mg3": -0.89}, "mean_basin_volumes_Å3": {"Ba": 36.4, "Ca": 19.4, "Mg": 46.4}}, "structure": {"cell": {"a": 4.284, "c": 21.646}, "sites": [["Ba", "2g", 0, 0, 0.1881], ["Ba", "2g", 0, 0, 0.3962], ["Ca", "1a", 0, 0, 0], ["Mg", "1d", 0.5, 0.5, 0.5], ["Mg", "2h", 0.5, 0.5, 0.0792], ["Mg", "2h", 0.5, 0.5, 0.2925]], "relaxed_in": "r²SCAN", "starting_structure": "a calculated one from the Alexandria database"}, "ground_state": {"method": "r²SCAN", "program": "our DFT code", "energy_above_hull_meV_per_atom": 32, "magnetic_order": "none"}, "run_times": {"this_property": ["Our DFT code, r²SCAN single point with Bader charges (10 atoms, 256 k-points): 30 s on 4 vCPUs (AMD EPYC)."]}}